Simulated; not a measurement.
{"formula": "Mn2NbV3O12", "space_group": "Pm", "property": "relaxed structure and formation energy", "method": {"name": "r²SCAN+U (U = 1.7 eV on Mn and 1 eV on V)", "program": "dft", "known_error": "On oxides and halides with a U in our tests, it missed measured formation enthalpies by 0.03 eV per atom and volumes by 1% on average. Its competing phases and elements may have used any of our builds. Put on one zero, their energies agreed within 0.13 meV per atom in nine of ten, but about one magnetic run in fifty ended in another state."}, "notes": ["A learned potential took the relaxation's first steps, and DFT finished it. No distortion of lower symmetry was looked for, except any that an order of spins or orbitals brings, so the crystal may be unstable against one.", "The hull is built from a list of measured and predicted phases of these elements, in the same method. Most of those were relaxed by a learned potential and then loosely by DFT, which in a few left the potential's cell as it was.", "The energies of the metals with a U, and of O₂, F₂ and Cl₂, each have a shift that is fitted to measured formation enthalpies.", "A label such as Mn1 counts that element's sites, in the structure's order.", "The formation energy is relative to Mn's fitted energy, bcc Nb, V's fitted energy and O₂'s fitted energy.", "Our list of phases has no other structure of this formula, so none was compared.", "In our tests on oxides of divalent Mn or Ni, the gap in r²SCAN with a U was mostly too narrow, by up to 1.8 eV.", "r²SCAN+U can choose the wrong magnetic order, or give one to a crystal that really has none."], "caution": "Some of these results are doubtful; see the notes after them.", "values": {"formation_energy_eV_per_atom": -2.443, "energy_above_hull_meV_per_atom": 22, "band_gap_eV": 1.22, "density_g_per_cm3": 4.34, "volume_Å3_per_atom": 11.65, "magnetic_order": "ferromagnetic", "kind_of_order_is_decided_in_this_method": false, "net_moment_μB_per_formula_unit": 10.0, "dimensions_of_bonding": 3, "is_polar": true, "nearest_neighbours_Å": {"V–O": 1.66, "Nb–O": 1.82, "Mn–O": 2.05}, "neighbours": {"Mn1 and Mn2": "6 O at 2.05 to 2.27 Å [MnO₆ octahedron, uneven bonds, angles 74 to 108°]", "Nb": "6 O (4 at 1.82 to 1.92 and 2 at 2.27 to 2.36 Å) [NbO₆ octahedron, uneven bonds, angles 70 to 106°]", "V1": "6 O (5 at 1.66 to 2.07 and 1 at 2.45 Å) [VO₆ octahedron, uneven bonds, angles 75 to 104°]", "V2": "5 O (4 at 1.66 to 1.87 and 1 at 2.12 Å) [distorted VO₅ square pyramid; 1 more O at 2.49 Å]", "V3": "5 O at 1.67 to 2.08 Å [distorted VO₅ square pyramid; 1 more O at 2.56 Å]", "O1": "2 V at 1.87 Å (146° apart) and 1 Nb at 2.27 Å", "O2": "1 V at 1.71 Å, 1 Mn at 2.11 Å (V–O–Mn 133°) and 1 Nb at 2.36 Å", "O3, O7 and O12": "1 V at 1.66 to 1.68 Å and 2 Mn at 2.26 to 2.27 Å", "O4": "1 Nb at 1.82 Å and 2 Mn at 2.21 Å", "O5": "1 Nb at 1.82 Å, 1 Mn at 2.05 Å (Nb–O–Mn 135°) and 1 V at 2.45 Å", "O6 and O10": "3 V at 1.87 to 2.08 Å", "O8 and O11": "1 V at 1.66 to 1.68 Å and 1 Mn at 2.07 to 2.10 Å (V–O–Mn 132 to 136°)", "O9": "2 Nb at 1.92 Å (138° apart) and 1 V at 2.12 Å"}, "shortest_distances_of_other_pairs_Å": {"V–V": 3.15, "Nb–V": 3.27, "Mn–V": 3.45, "Mn–Nb": 3.52, "Mn–Mn": 3.58, "Nb–Nb": 3.58}, "lowest_mixture_of_other_formulas": [{"formula": "Mn2V2O7", "space_group": "C2/m", "share_of_atoms": 0.611, "formation_energy_eV_per_atom": -2.33}, {"formula": "NbVO5", "space_group": "Pnma", "share_of_atoms": 0.389, "formation_energy_eV_per_atom": -2.678, "structure_is_from": "the Materials Project"}], "energy_above_that_mixture_meV_per_atom": 22}, "structure": {"cell": {"a": 6.762, "b": 3.577, "c": 9.171, "beta": 109.07}, "sites": [["Mn", "1a", 0, 0, 0], ["Mn", "1b", 0.4787, 0.5, 0.494], ["Nb", "1a", 0.4461, 0, 0.8162], ["V", "1a", 0.5412, 0, 0.1893], ["V", "1b", 0.0132, 0.5, 0.682], ["V", "1b", 0.9457, 0.5, 0.3061], ["O", "1a", 0.0972, 0, 0.6877], ["O", "1a", 0.3222, 0, 0.0292], ["O", "1a", 0.4471, 0, 0.3357], ["O", "1a", 0.522, 0, 0.6427], ["O", "1a", 0.6888, 0, 0.9784], ["O", "1a", 0.8609, 0, 0.3022], ["O", "1b", 0.0379, 0.5, 0.1577], ["O", "1b", 0.1581, 0.5, 0.4649], ["O", "1b", 0.3397, 0.5, 0.8045], ["O", "1b", 0.6227, 0.5, 0.1969], ["O", "1b", 0.7967, 0.5, 0.5294], ["O", "1b", 0.9412, 0.5, 0.8409]], "relaxed_in": "r²SCAN+U (U = 1.7 eV on Mn and 1 eV on V)", "before_relaxation": {"source": "a calculated one from the Open Quantum Materials Database", "space_group": "Pm", "cell": {"a": 6.676, "b": 3.603, "c": 8.973, "beta": 108.1}, "sites": [["Mn", "1a", 0, 0, 0], ["Mn", "1b", 0.4828, 0.5, 0.4844], ["Nb", "1a", 0.4498, 0, 0.8112], ["V", "1a", 0.5431, 0, 0.1811], ["V", "1b", 0.0185, 0.5, 0.6751], ["V", "1b", 0.9445, 0.5, 0.3122], ["O", "1a", 0.1, 0, 0.6831], ["O", "1a", 0.3149, 0, 0.0216], ["O", "1a", 0.4389, 0, 0.3318], ["O", "1a", 0.5419, 0, 0.6382], ["O", "1a", 0.6888, 0, 0.9852], ["O", "1a", 0.8638, 0, 0.3047], ["O", "1b", 0.0395, 0.5, 0.1563], ["O", "1b", 0.1675, 0.5, 0.4716], ["O", "1b", 0.3401, 0.5, 0.7991], ["O", "1b", 0.6202, 0.5, 0.193], ["O", "1b", 0.7996, 0.5, 0.515], ["O", "1b", 0.9332, 0.5, 0.8358]]}}, "notes_on_the_results": {"notes": ["Another state ties with parallel spins, which are shown by convention.", "Through its 6 O, Mn1 shares edges with 2 Mn, and corners with 2 Nb and 6 V. Through its 6 O, Mn2 shares edges with 2 Mn, and corners with 2 Nb and 4 V. Through its 6 O, Nb shares edges with 3 V, and corners with 4 Mn and 2 Nb (Nb–O–Nb 138°). Through its 6 O, V1 shares edges with 1 Nb and 2 V, and corners with 4 Mn and 2 V (V–O–V 147°). Through its 5 O, V2 shares edges with 2 Nb, and corners with 3 Mn and 2 V (V–O–V 146°). Through its 5 O, V3 shares edges with 2 V, and corners with 3 Mn and 2 V (V–O–V 145°).", "The magnetic order is undecided, since the lowest states are too close to rank with confidence.", "The gap depends on the order: in r²SCAN+U and on the same k-points, another state, with opposed spins and no net moment, has a gap that is 0.24 eV wider.", "Occupations of the d shells' natural orbitals, out of 1 for each spin, with U = 1.7 eV on Mn and 1 eV on V: Mn1, majority 1.00, 0.99 × 2, 0.96, 0.95 and minority 0.10, 0.07, 0.03 × 2, 0.02; Mn2, majority 0.99 × 3, 0.97, 0.95 and minority 0.10, 0.07, 0.03 × 2, 0.02; V1, majority 0.38, 0.36, 0.34, 0.33, 0.28 and minority 0.36, 0.34, 0.28, 0.26, 0.23; V2, majority 0.38, 0.37, 0.33, 0.32, 0.29 and minority 0.36, 0.35, 0.28, 0.27, 0.23. Other sites are left out.", "Whether the band gap is direct is left open, since the calculated cell is nearly 2 copies of a smaller one, whose bands it folds together."]}, "run_times": {"relaxation_and_ground_state": ["The learned potential PET-OMat, first guess at the structure, which DFT may not use (18 atoms): 10 s on 4 vCPUs (AMD EPYC).", "r²SCAN+U single point, 7 runs (18 atoms, spin-polarised): from 18 s (48 k-points, light settings) to 26 s (48 k-points) on 4 vCPUs (AMD EPYC), summing to 2.6 min.", "r²SCAN+U single point, 12 runs (spin-polarised): from 9 s (36 atoms, 24 k-points, light settings) to 67 s (36 atoms, 96 k-points) on 16 vCPUs (AMD EPYC), summing to 4.8 min.", "r²SCAN+U relaxation (18 atoms, 48 k-points, spin-polarised, 7 steps): 19 s on 16 vCPUs (AMD EPYC).", "r²SCAN+U single point with band energies, 3 runs (18 atoms, 192 k-points, spin-polarised): from 31 s (bands at 41 k-points) to 40 s (bands at 99 k-points) on 16 vCPUs (AMD EPYC), summing to 1.8 min.", "Together these used 2.0 vCPU-hours."]}}